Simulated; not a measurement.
{"series": "Hyperfine couplings: added H atoms in amorphous In–Ga–Zn oxide (In:Ga:Zn = 2:3:1)", "what_changes": "the site", "about": "These values are gathered from the members' own records, and the series may have further members that aren't given here. A pair of members is compared in the methods that have both. The methods disagree on it if two put it in opposite orders, each by more than any stated margin, and it's otherwise too close to tell if one is within that margin. Signs are counted likewise. A percentage is null where the mean size is within the margin. Agreement between methods doesn't show that they're right.", "quantities": [{"quantity": "the standard deviation of the whole ESR pattern at charge 0 (with a neutral H atom or a hole on O), in mT", "methods_and_checks": ["Plane-wave PAW DFT in VASP 6.6.1, with the potentials In_d, Ga_d_GW, Zn, O and H, at 450 eV, in a periodic amorphous cell of about 72 metal atoms, made self-consistent at the one k-point (¼, ¼, ¼). Each run begins with a rough one in PBEsol, which in a charged cell gives a BRMIX warning, as it starts from neutral atoms. Every run is a single point at a structure that r²SCAN relaxed in our DFT code, in a cell that a learned potential had quenched. A defect's structure is a minimum from a search about one site. It needn't be the lowest there, nor its charge the stable one. The cell has one defect for about 100 O, and a uniform background cancels any charge. Its O are matched to the perfect film's by the least movement, which also names any vacant site, and a distance from the defect is from the nearest of that site and its H. r²SCAN and LAK are meta-GGAs, and HSE06 is a screened hybrid. A hyperfine coupling, as ESR or ENDOR sees it, is between the cell's one unpaired electron and a nucleus, with the atoms at rest, scalar relativity and no spin–orbit coupling. It has an isotropic (Fermi contact) part and a dipolar one, and its principal values include both. The core's polarisation is included for O, and left out for the metals. The nuclear g-factors are 5.586 for ¹H, −0.758 for ¹⁷O, 1.231 for ¹¹⁵In, 1.344 for ⁶⁹Ga and 0.350 for ⁶⁷Zn, from PySCF's table. An atom's spin is that within its own sphere, so the atoms' spins add up to less than one, and H's small sphere holds only about 37% of a neutral H atom's. The spread is the share of the atoms over which the spin lies, by the participation ratio of their spins' sizes. The pattern's standard deviation is that in field of all the ESR lines together, resolved splittings included, from the couplings of all the cell's In, Ga and H, taken as those isotopes, over all directions, at a g of 2 and in a much greater field. It isn't one line's width, and where one nucleus gives most of it, ESR may see separate lines. In, Ga and Zn count as bonded to O within 2.65, 2.35 and 2.5 Å, and to H within 2.45, 2.2 and 2.25, and H to O within 1.3. Such a form is almost never the stable one, and many sites have none. Of about 2,100, 99% lay over the mean of the two neighbouring charges in HSE06, and a neutral H atom by 1.7 to 3.2 eV. In eight small radicals in r²SCAN, each element's largest principal values were on average within 3% of those of PySCF with all electrons. In another, whose spin lies in a p orbital of O, r²SCAN's isotropic part there was 50% too large, and HSE06's 4%. At a Zn with spin in its d shell, the core's term that is left out can exceed the isotropic coupling. In six defects' cells in r²SCAN, four k-points moved the largest isotropic coupling by at most 3%, though in three the gap closed, so a larger cell, which wasn't tried, might not hold the electron so. LAK's and HSE06's values are at r²SCAN's structure, and would differ at their own. No second code has repeated a film. Against the largest principal values at ten nuclei, of interstitial Zn in ZnSe, H in CaF₂, muonium in MgO and the radicals ZnH, GaO and InO, HSE06's median miss was 5%, with eight within 30%, which passes our bars of 15% and three quarters. r²SCAN's was 5%, and LAK's 6%. But the only Ga and In among them, in GaO and InO, were 46 and 68% too small in HSE06, 30 and 44% in r²SCAN, and 10 and 12% in LAK. We found no measured coupling of a vacancy, or in a film."], "members": [{"member": "cell 1, site 86"}, {"member": "cell 3, site 101", "note": "Its form relaxes to another structure in HSE06, and ionises."}, {"member": "cell 5, site 98", "r²SCAN": 14.8, "LAK": 14.8, "HSE06": 17.4}]}, {"quantity": "¹H's isotropic coupling at an H that isn't a hydroxyl's at charge 0 (with a neutral H atom or a hole on O), in MHz", "methods_and_checks": ["Plane-wave PAW DFT in VASP 6.6.1, with the potentials In_d, Ga_d_GW, Zn, O and H, at 450 eV, in a periodic amorphous cell of about 72 metal atoms, made self-consistent at the one k-point (¼, ¼, ¼). Each run begins with a rough one in PBEsol, which in a charged cell gives a BRMIX warning, as it starts from neutral atoms. Every run is a single point at a structure that r²SCAN relaxed in our DFT code, in a cell that a learned potential had quenched. A defect's structure is a minimum from a search about one site. It needn't be the lowest there, nor its charge the stable one. The cell has one defect for about 100 O, and a uniform background cancels any charge. Its O are matched to the perfect film's by the least movement, which also names any vacant site, and a distance from the defect is from the nearest of that site and its H. r²SCAN and LAK are meta-GGAs, and HSE06 is a screened hybrid. A hyperfine coupling, as ESR or ENDOR sees it, is between the cell's one unpaired electron and a nucleus, with the atoms at rest, scalar relativity and no spin–orbit coupling. It has an isotropic (Fermi contact) part and a dipolar one, and its principal values include both. The core's polarisation is included for O, and left out for the metals. The nuclear g-factors are 5.586 for ¹H, −0.758 for ¹⁷O, 1.231 for ¹¹⁵In, 1.344 for ⁶⁹Ga and 0.350 for ⁶⁷Zn, from PySCF's table. An atom's spin is that within its own sphere, so the atoms' spins add up to less than one, and H's small sphere holds only about 37% of a neutral H atom's. The spread is the share of the atoms over which the spin lies, by the participation ratio of their spins' sizes. The pattern's standard deviation is that in field of all the ESR lines together, resolved splittings included, from the couplings of all the cell's In, Ga and H, taken as those isotopes, over all directions, at a g of 2 and in a much greater field. It isn't one line's width, and where one nucleus gives most of it, ESR may see separate lines. In, Ga and Zn count as bonded to O within 2.65, 2.35 and 2.5 Å, and to H within 2.45, 2.2 and 2.25, and H to O within 1.3. Such a form is almost never the stable one, and many sites have none. Of about 2,100, 99% lay over the mean of the two neighbouring charges in HSE06, and a neutral H atom by 1.7 to 3.2 eV. In eight small radicals in r²SCAN, each element's largest principal values were on average within 3% of those of PySCF with all electrons. In another, whose spin lies in a p orbital of O, r²SCAN's isotropic part there was 50% too large, and HSE06's 4%. At a Zn with spin in its d shell, the core's term that is left out can exceed the isotropic coupling. In six defects' cells in r²SCAN, four k-points moved the largest isotropic coupling by at most 3%, though in three the gap closed, so a larger cell, which wasn't tried, might not hold the electron so. LAK's and HSE06's values are at r²SCAN's structure, and would differ at their own. No second code has repeated a film. Against the largest principal values at ten nuclei, of interstitial Zn in ZnSe, H in CaF₂, muonium in MgO and the radicals ZnH, GaO and InO, HSE06's median miss was 5%, with eight within 30%, which passes our bars of 15% and three quarters. r²SCAN's was 5%, and LAK's 6%. But the only Ga and In among them, in GaO and InO, were 46 and 68% too small in HSE06, 30 and 44% in r²SCAN, and 10 and 12% in LAK. We found no measured coupling of a vacancy, or in a film."], "members": [{"note": "Its form relaxes to another structure in HSE06, and ionises."}, {"r²SCAN": 746.0, "LAK": 727.0, "HSE06": 899.0}]}, {"quantity": "⁶⁷Zn's isotropic coupling at the metal with the most spin at charge 0 (with a neutral H atom or a hole on O), in MHz", "methods_and_checks": ["Plane-wave PAW DFT in VASP 6.6.1, with the potentials In_d, Ga_d_GW, Zn, O and H, at 450 eV, in a periodic amorphous cell of about 72 metal atoms, made self-consistent at the one k-point (¼, ¼, ¼). Each run begins with a rough one in PBEsol, which in a charged cell gives a BRMIX warning, as it starts from neutral atoms. Every run is a single point at a structure that r²SCAN relaxed in our DFT code, in a cell that a learned potential had quenched. A defect's structure is a minimum from a search about one site. It needn't be the lowest there, nor its charge the stable one. The cell has one defect for about 100 O, and a uniform background cancels any charge. Its O are matched to the perfect film's by the least movement, which also names any vacant site, and a distance from the defect is from the nearest of that site and its H. r²SCAN and LAK are meta-GGAs, and HSE06 is a screened hybrid. A hyperfine coupling, as ESR or ENDOR sees it, is between the cell's one unpaired electron and a nucleus, with the atoms at rest, scalar relativity and no spin–orbit coupling. It has an isotropic (Fermi contact) part and a dipolar one, and its principal values include both. The core's polarisation is included for O, and left out for the metals. The nuclear g-factors are 5.586 for ¹H, −0.758 for ¹⁷O, 1.231 for ¹¹⁵In, 1.344 for ⁶⁹Ga and 0.350 for ⁶⁷Zn, from PySCF's table. An atom's spin is that within its own sphere, so the atoms' spins add up to less than one, and H's small sphere holds only about 37% of a neutral H atom's. The spread is the share of the atoms over which the spin lies, by the participation ratio of their spins' sizes. The pattern's standard deviation is that in field of all the ESR lines together, resolved splittings included, from the couplings of all the cell's In, Ga and H, taken as those isotopes, over all directions, at a g of 2 and in a much greater field. It isn't one line's width, and where one nucleus gives most of it, ESR may see separate lines. In, Ga and Zn count as bonded to O within 2.65, 2.35 and 2.5 Å, and to H within 2.45, 2.2 and 2.25, and H to O within 1.3. Such a form is almost never the stable one, and many sites have none. Of about 2,100, 99% lay over the mean of the two neighbouring charges in HSE06, and a neutral H atom by 1.7 to 3.2 eV. In eight small radicals in r²SCAN, each element's largest principal values were on average within 3% of those of PySCF with all electrons. In another, whose spin lies in a p orbital of O, r²SCAN's isotropic part there was 50% too large, and HSE06's 4%. At a Zn with spin in its d shell, the core's term that is left out can exceed the isotropic coupling. In six defects' cells in r²SCAN, four k-points moved the largest isotropic coupling by at most 3%, though in three the gap closed, so a larger cell, which wasn't tried, might not hold the electron so. LAK's and HSE06's values are at r²SCAN's structure, and would differ at their own. No second code has repeated a film. Against the largest principal values at ten nuclei, of interstitial Zn in ZnSe, H in CaF₂, muonium in MgO and the radicals ZnH, GaO and InO, HSE06's median miss was 5%, with eight within 30%, which passes our bars of 15% and three quarters. r²SCAN's was 5%, and LAK's 6%. But the only Ga and In among them, in GaO and InO, were 46 and 68% too small in HSE06, 30 and 44% in r²SCAN, and 10 and 12% in LAK. We found no measured coupling of a vacancy, or in a film."], "members": [{"member": "cell 1, site 86, Zn 68 (5 O and 1 H)"}, {"note": "Its form relaxes to another structure in HSE06, and ionises."}, {"member": "cell 5, site 98, Zn 64 (5 O and 1 H)", "r²SCAN": -42.0, "LAK": -42.0, "HSE06": -45.0}]}]}